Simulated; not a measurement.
{"formula": "BaSb2Se4", "space_group": "P2_1/c", "property": "orbital make-up of the electronic states", "method": {"name": "r²SCAN+rVV10, with Löwdin's projections of the states", "program": "our DFT code", "known_error": "In our tests on 61 crystals, our DFT code and VASP agreed within 0.05 eV on a centre and 1 point on a share nine times in ten, but another choice of orbitals often changes a share by 10 to 60% of itself, and typically moves a centre by 0.1 eV, or by 0.3 for an early metal's d and 0.7 for a metal's p."}, "notes": ["Our DFT code projects the states on free atoms' orbitals, made orthogonal by Löwdin's method, and our own script averages over energy, so counts and shares are approximate.", "A shell's centre is the mean energy of the middle 80% of its filled states, over all its element's atoms, and its marks are the means around their 10% and 90% points. Its count includes its share of the bonds, so a formally empty shell has one too.", "Energies are from the valence-band top, and states are counted down to −17 eV. A shell may have gaps between its marks, so its centre is a mean and needn't be a level. Weight in a distant band can pull a mark far out, and the centre too.", "The shares of the highest filled and the lowest empty state are means over any states that are degenerate with them. Those within 0.3 eV can differ, since a flatter band nearby can outweigh that state.", "The rest of the states lies in shells that aren't named, such as most elements' outer s, or in no orbital, as between the atoms. Most metals' empty p shells aren't projected on, so their neighbours' counts and shares take in part of that weight.", "The empty d shell of Ba is projected on for the shares, and not for the counts.", "The d shell of Ba is wide enough to take in part of the neighbours' states, so its weight in the filled states can be too high.", "These states are calculated without spin–orbit coupling, which would split Ba 5p, Sb 5p and Se 4p.", "The remaining notes are on the crystal's structure and ground state.", "The gap in r²SCAN+rVV10 is typically 20 to 30% too narrow, by our tests."], "values": {"filled_shells": {"Ba 5p": {"electrons_per_atom": 6.0, "centre_eV": -12.79, "lower_mark_eV": -13.5, "upper_mark_eV": -12.0}, "Sb 5s": {"electrons_per_atom": 1.9, "centre_eV": -8.39, "lower_mark_eV": -13.3, "upper_mark_eV": -1.5}, "Sb 5p": {"electrons_per_atom": 2.5, "centre_eV": null, "lower_mark_eV": null, "upper_mark_eV": -1.5}, "Se 4p": {"electrons_per_atom": 4.7, "centre_eV": -2.24, "lower_mark_eV": -5.2, "upper_mark_eV": -0.7}}, "shares_within_0.3_eV_of_the_valence_band_top_percent": {"Se 4p": 76, "Sb 5s": 12, "Sb 5p": 8, "Ba 5d": 2, "the rest": 3}, "shares_within_0.3_eV_of_the_conduction_band_bottom_percent": {"Sb 5p": 50, "Se 4p": 26, "Ba 5d": 7, "Sb 5s": 5, "the rest": 11}, "shares_of_the_highest_filled_state_percent": {"Se 4p": 77, "Sb 5s": 11, "Sb 5p": 7, "Ba 5d": 2, "the rest": 2}, "shares_of_the_lowest_empty_state_percent": {"Sb 5p": 46, "Se 4p": 26, "Sb 5s": 8, "Ba 5d": 7, "the rest": 13}}, "structure": {"cell": {"a": 8.572, "b": 20.863, "c": 12.495, "beta": 132.21}, "sites": [["Ba", "4e", 0.1572, 0.1913, 0.1053], ["Ba", "4e", 0.3378, 0.7039, 0.8951], ["Sb", "4e", 0.0106, 0.5058, 0.3551], ["Sb", "4e", 0.1611, 0.6224, 0.1422], ["Sb", "4e", 0.3773, 0.1108, 0.882], ["Sb", "4e", 0.3956, 0.0347, 0.5936], ["Se", "4e", 0.0168, 0.0362, 0.6654], ["Se", "4e", 0.1906, 0.6454, 0.3595], ["Se", "4e", 0.2017, 0.2172, 0.8564], ["Se", "4e", 0.2321, 0.1553, 0.5717], ["Se", "4e", 0.2343, 0.5879, 0.6787], ["Se", "4e", 0.3174, 0.7301, 0.1461], ["Se", "4e", 0.3643, 0.0584, 0.0695], ["Se", "4e", 0.3978, 0.0758, 0.3967]], "relaxed_in": "r²SCAN+rVV10", "starting_structure": "a measured one from the Crystallography Open Database"}, "ground_state": {"method": "r²SCAN+rVV10", "program": "our DFT code", "energy_above_hull_meV_per_atom": 0, "magnetic_order": "none"}, "notes_on_the_results": {"notes": ["Part of Sb 5p lies far down, among the s bands, which pull its lower mark down to −10.9 eV, and can pull its centre too, which comes out at −3.94 eV, so neither is given as a value.", "The highest energy at which Ba 5p holds most of the states is −12.68 eV, with no empty range between that and the next filled states."]}, "run_times": {"this_property": ["Our DFT code, r²SCAN+rVV10 single point with density of states, 2 runs (56 atoms, 3×3×3 k-mesh, 126-point k-mesh for the density of states): 11 to 14 min each on 16 vCPUs (AMD EPYC).", "Of these, the runs added for the analysis of the shells (methods run: r²SCAN+rVV10) used 3.1 vCPU-hours.", "Of these, the runs added for the analysis of the band edges (methods run: r²SCAN+rVV10) used 3.7 vCPU-hours.", "A calculation may also rest on runs that weren't added for it."]}}